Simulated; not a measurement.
{"formula": "MnO2", "space_group": "Pnma", "property": "magnetocrystalline anisotropy and orbital moments", "method": {"name": "r²SCAN with spin–orbit coupling, in the projected form, by second variation, without the spins' canting", "program": "dft", "known_error": "On insulators with first-row d³ or high-spin d⁵ ions in our tests, it missed the measured anisotropy by up to 0.35 meV per magnetic atom. On eight of those in the DFT code, second variation missed by up to 0.13 meV, which was half of that crystal's measured value, and gave the wrong sign for one with a tiny anisotropy. r²SCAN has no unique form for spins that can tilt. On 60 random magnets with small cells, in the DFT code but with older PAW data and coarser k-meshes, the spin–orbit part in its multicollinear form, which we trust less, differed from the projected form's by a median of 21%, and had the other sign for 6."}, "notes": ["The anisotropy is for 0 K, and includes the dipolar energy. We haven't tested the orbital moments against measurements.", "An element's sites are numbered as they come in the structure.", "The remaining notes are on the crystal's structure and ground state.", "In our tests on oxides, the gap in r²SCAN with a U missed measured ones by 0.5 eV on average, and was about as often too wide as too narrow.", "r²SCAN+U can choose the wrong magnetic order, or give one to a crystal that really has none."], "structure": {"cell": {"a": 9.24, "b": 2.863, "c": 4.52}, "sites": [["Mn", "4c", 0.1347, 0.25, 0.0285], ["O", "4c", 0.28, 0.25, 0.3211], ["O", "4c", 0.4655, 0.25, 0.7145]], "relaxed_in": "r²SCAN+U (U = 1.7 eV on Mn)", "starting_structure": "a measured one from the Crystallography Open Database"}, "values": {"anisotropy_constant_MJ_per_m3": 0.34, "anisotropy_energy_meV_per_magnetic_atom": 0.064, "easy_axis": "c", "hard_axis": "a", "direction_is_clear_of_the_known_error": false, "orbital_moments_μB": {"spins along c": {"Mn": -0.014}, "spins along b": {"Mn": -0.012}}}, "ground_state": {"method": "r²SCAN+U", "program": "dft", "energy_above_hull_meV_per_atom": 0, "magnetic_order": "antiferromagnetic"}, "notes_on_the_results": {"notes": ["In the calculated order, spins are parallel out to 2.88 Å, and opposed in all of the Mn–Mn pairs at 3.42 Å and in none at 4.52 Å. The real crystal's pattern can be another.", "Spin–orbit coupling is added to the collinear state by second variation. In r²SCAN the spin moments within atomic spheres are Mn ±2.47, O1 ±0.04 μB. This calculation leaves out the U, so its moments and gap differ from the ground state's. Without spin–orbit coupling, and on a rough k-mesh, the gap is about 1.5 eV.", "The easiest direction comes out as c. Spins along b cost 0.064 meV per magnetic atom more, and along a, the hardest, 0.101. The barrier between the first two is K = 0.342 MJ/m³, to within about 0.001 from the k-points and their smearing. In our tests on insulators semilocal functionals have missed by as much as this K, so which direction is easiest is in some doubt.", "In meV per magnetic atom, the energy along b less that along c is made of +0.130 from spin–orbit coupling in second variation and −0.066 from the dipolar fields between the atoms (without a sample's shape). Half the change in each element's spin–orbit energy is Mn +0.126, O +0.005. That splits what two elements cause together equally between them, and would add up to the first part if second order were exact.", "Orbital moments are means over a site's atoms, projected on orthogonalised (Löwdin) atomic orbitals, in second variation, and positive where parallel to the atom's spin.", "The dipolar part is summed over the spin density of the run without spin–orbit coupling. It leaves out each atom's field on itself, taking an atom to be all the points that lie nearest to it. With touching spheres as the atoms, it would be −0.061 meV per magnetic atom, in place of −0.066.", "In its projected form, r²SCAN sees the spin density only along the direction that is being tested, so a tilt of the spins away from that direction has no exchange field. Symmetry lets the spins cant when they lie along some of these directions. The projected form leaves out the energy of that canting, which can exceed the whole anisotropy, and reverse its sign. Second variation in the multicollinear form, which includes canting but can also give an ion a false anisotropy, above all one of spin ½, would make the whole energy along b less that along c +0.067 meV per magnetic atom, in place of +0.064.", "The finest k-mesh has 960 points, with a smearing of 0.05 eV. The directions are compared by their free energies at that smearing. The PAW data and the cutoff, of 594 eV, are the defaults of the DFT code."]}, "run_times": {"this_property": ["r²SCAN single point (12 atoms, 120 k-points, spin-polarised): 38 s on 4 vCPUs (Intel Xeon).", "NumPy and SciPy, dipolar sum over the spin density: 14 s on 4 vCPUs (Intel Xeon).", "r²SCAN single point with force-theorem magnetic anisotropy, continued from the converged state, 2 runs (12 atoms, 120 k-points, 960-point k-mesh for the non-self-consistent bands, spin-polarised): 5.2 to 6.7 min each on 4 vCPUs (Intel Xeon).", "Together these used 51 vCPU-minutes."]}}